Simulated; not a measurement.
{"formula": "PdPt3Zn7", "space_group": "Cmcm", "property": "electric field gradients and quadrupole couplings", "method": {"name": "r²SCAN", "program": "our DFT code", "known_error": "These runs use's own PAW data, which differ from the ground state's."}, "notes": ["The gradients are for atoms at rest. Vzz is the tensor's principal value of largest size. A coupling is the size of eQVzz/h, for the isotope's tabulated quadrupole moment Q (Stone, IAEA, INDC(NDS)-0833, 2021). A site's number counts its element's sites in the structure's order.", "Spin–orbit coupling is left out, which can move the gradients at and beside Pt. In our tests it moved some heavy elements' by next to nothing, and Bi's in Bi₂Se₃ by over half.", "At Pd, Zn1, Zn2, Zn3 and Zn4, a coarser mesh of k-points may change the gradient by up to a quarter, or by 0.04 × 10²¹ V/m² where it is small."], "caution": "Some of these results are doubtful; see the notes after them.", "structure": {"cell": {"a": 2.8, "b": 21.867, "c": 10.659}, "sites": [["Pd", "4c", 0, 0.0896, 0.25], ["Pt", "4c", 0, 0.229, 0.25], ["Pt", "8f", 0, 0.0861, 0.5464], ["Zn", "4c", 0, 0.406, 0.25], ["Zn", "8f", 0, 0.2012, 0.607], ["Zn", "8f", 0, 0.3395, 0.5971], ["Zn", "8f", 0, 0.4861, 0.6171]], "relaxed_in": "r²SCAN", "starting_structure": "a calculated one from the Alexandria database"}, "values": {"sites": {"Pd": {"Vzz_1e21_V_per_m2": -4.24, "asymmetry": 0.73, "isotope": "105Pd", "quadrupole_coupling_size_MHz": 67.7, "highest_NQR_line_MHz": 18.7}, "Pt1": {"Vzz_1e21_V_per_m2": -14.3, "asymmetry": 0.41, "Vzz_axis": "along a (towards a neighbouring Pt)"}, "Pt2": {"Vzz_1e21_V_per_m2": -14.0, "asymmetry": 0.67, "Vzz_axis": "along a (towards a neighbouring Pt)"}, "Zn1": {"Vzz_1e21_V_per_m2": 11.4, "asymmetry": 0.75, "isotope": "67Zn", "quadrupole_coupling_size_MHz": 33.7, "highest_NQR_line_MHz": 9.28}, "Zn2": {"Vzz_1e21_V_per_m2": -9.25, "asymmetry": 0.8, "isotope": "67Zn", "quadrupole_coupling_size_MHz": 27.3, "highest_NQR_line_MHz": 7.46}, "Zn3": {"Vzz_1e21_V_per_m2": 4.84, "asymmetry": 0.82, "isotope": "67Zn", "quadrupole_coupling_size_MHz": 14.3, "highest_NQR_line_MHz": 3.88}, "Zn4": {"Vzz_1e21_V_per_m2": -4.55, "asymmetry": 0.59, "isotope": "67Zn", "quadrupole_coupling_size_MHz": 13.4, "highest_NQR_line_MHz": 3.8}}}, "ground_state": {"method": "r²SCAN", "program": "our DFT code", "energy_above_hull_meV_per_atom": 46, "magnetic_order": "none"}, "notes_on_the_results": {"notes": ["By Löwdin's projections in our DFT code, Pt1's d orbitals hold 9.35 electrons, and dxy + dx²−y² − (dxz + dyz)/2 − dz² is +0.10, with z along the axis of Vzz; Pt2's d orbitals hold 9.32 electrons, and dxy + dx²−y² − (dxz + dyz)/2 − dz² is +0.08, with z along the axis of Vzz. These counts move charge from anions to cations, so they compare only between sites with like neighbours, and to about 0.03 electron. A positive imbalance makes Vzz more positive, but uneven p orbitals, which aren't counted, often outweigh it.", "The gradient at Pd, Pt1 and Pt2 is what is left of large parts that cancel. In our repeats of gradients over 0.3 × 10²¹ V/m² that passed our other checks, our DFT code's and VASP's sizes differed by over a quarter at 3 of 36 sites of Pd.", "We haven't compared a gradient at Pt1 and Pt2 with measurement, so the known error doesn't cover it.", "Where the asymmetry is near 1, Vzz's sign and axis say little."]}, "run_times": {"this_property": ["Our DFT code, r²SCAN single point with electric field gradients (22 atoms, 750 k-points): 48 s on 16 vCPUs (Intel Xeon).", "Our DFT code, r²SCAN single point with electric field gradients on a coarser k-mesh as a check (22 atoms, 320 k-points): 1.7 min on 4 vCPUs (Intel Xeon).", "Our DFT code, r²SCAN single point (22 atoms, 320 k-points): 47 s on 16 vCPUs (Intel Xeon).", "Together these used 32 vCPU-minutes."]}}